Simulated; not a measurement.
{"formula": "Ag2Zn2Sn", "space_group": "P4/mbm", "property": "optical response and colour of a metal", "method": {"name": "r²SCAN", "program": "dft", "known_error": "In our tests on 21 metals, its reflectance near 633 nm missed the measured one by 4 percentage points in the median, but by 19 to 28 in copper, TiN and AuAl₂, and in an earlier test by 38 in VN."}, "notes": ["The spectrum is that of independent particles, without local fields or spin–orbit coupling. The free electrons' damping isn't calculated, but taken as 0.1 eV. The transitions between bands are smeared by 0.1 eV, and their lifetimes, which would smooth peaks and dips, are left out.", "A reflectance is a flat surface's at normal incidence, and the colour is that of its mirror reflection in daylight. They and ε are means over polarisations. The film is free-standing and has that mean ε, and the sunlight is AM1.5G. The sphere is far smaller than the wavelength, and a value for a range is a mean over photon energy.", "r²SCAN puts the filled d bands of Ag too high, so any transitions from them begin too low, in a true metal by some tenths of an eV.", "The lowest plasmon is taken as the first energy at which ε₁ rises through zero with an ε₂ under 2, or under 5 if that zero is sharp. The strongest peak of energy loss can lie far higher. Over 8 eV ε₁ often grazes zero, so the plasmon can be many eV wide, and another zero could have counted. Its energy hasn't been tested against measurement.", "The remaining notes are on the crystal's structure and ground state.", "r²SCAN puts grey tin, the reference for Sn, about 0.1 eV per atom too far below white tin, the metal (against the real difference in Mehl et al., arXiv:2010.07168). So a metal's formation energy can be about 0.1 eV too high for each Sn atom, as our fit to measured intermetallics also finds, with a wide scatter. That changes its energy above the hull only where elemental Sn is a competing phase."], "structure": {"cell": {"a": 7.904, "c": 2.911}, "sites": [["Ag", "4g", 0.1753, 0.6753, 0], ["Zn", "4h", 0.3807, 0.8807, 0.5], ["Sn", "2b", 0, 0, 0.5]], "relaxed_in": "r²SCAN", "starting_structure": "a calculated one from the Alexandria database"}, "values": {"unscreened_plasma_energy_of_free_electrons_eV": 7.41, "polarisation_of_plasmon_and_onset": "none, as they are those of the mean ε", "lowest_plasmon_eV": 11.25, "interband_onset_eV": null, "reflectance_percent": {"450 nm": 81, "550 nm": 82, "633 nm": 83, "650 nm": 83}, "permittivity_at_633_nm": {"ε1": -30, "ε2": 21}, "interband_ε2": {"0.5 eV": 89, "0.75 eV": 57, "1 eV": 51, "1.25 eV": 58, "1.5 eV": 44, "2 eV": 19, "3 eV": 7.0, "5 eV": 2.5}, "plasmonic_quality_−ε1/ε2_at_633_nm": 1.5, "colour_CIELAB": {"L*": 93, "a*": 0, "b*": 1, "C*": 1}, "sunlight_absorbed_by_an_opaque_piece_percent": 18, "daylight_through_a_10_nm_film_percent": 17, "width_of_hyperbolic_range_eV": 0.0, "absorption_of_a_small_sphere_in_water_um2_per_um3": {"400 to 700 nm": 8.0, "700 to 1350 nm": 1.8}, "mean_interband_ε2_from_800_to_2500_nm": 56}, "ground_state": {"method": "r²SCAN", "program": "dft", "energy_above_hull_meV_per_atom": 138, "magnetic_order": "none"}, "notes_on_the_results": {"notes": ["With the transitions between bands, the lowest plasmon lies at 11.25 eV, where the mean ε₁ rises through zero and ε₂, with the free electrons' part, is 1.1.", "The mean ε₂ of the transitions between bands is already over 1 at 0.3 eV, the lowest energy that is looked at, so no onset is given. A clear window, in which it stays under 1 just above the plasmon, is looked for only where the plasmon lies under 5 eV.", "The absorption of a small sphere of it in water has no strong, clear peak between 0.5 and 5 eV, but rises to 213 μm² per μm³ by 5 eV. The sphere's plasmon needs ε₁ near −3.5 and a small ε₂."]}, "run_times": {"this_property": ["r²SCAN single point with independent-particle optics (10 atoms, 324 k-points, 132 bands, k·p interpolation between the k-points): 2.6 min on 4 vCPUs (Intel Xeon)."]}}